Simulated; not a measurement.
{"formula": "Sr4TaVO8", "space_group": "Cmmm", "property": "a calculation that gave no result", "of": {"calculation": "the dielectric response"}, "method": {"name": "the dielectric response, for the crystal as relaxed in r²SCAN+U (U = 1 eV on V)", "program": "dft"}, "notes": ["Perturbation theory here doesn't take r²SCAN+U with spin. So this calculation moves atoms for the vibrations and the Born charges, and takes the electronic permittivity from HSE06, or failing that from PBEsol. It also repeats the whole in PBEsol, for comparison.", "The remaining notes are on the crystal's structure and ground state.", "In our tests on oxides, the gap in r²SCAN with a U missed measured ones by 0.5 eV on average, and was about as often too wide as too narrow.", "r²SCAN+U can choose the wrong magnetic order, or give one to a crystal that really has none."], "structure": {"cell": {"a": 5.613, "b": 12.602, "c": 5.574}, "sites": [["Sr", "4i", 0, 0.3561, 0], ["Sr", "4j", 0, 0.1475, 0.5], ["Ta", "2a", 0, 0, 0], ["V", "2c", 0.5, 0, 0.5], ["O", "4i", 0, 0.1603, 0], ["O", "4j", 0, 0.34, 0.5], ["O", "8o", 0.2475, 0, 0.2474]], "relaxed_in": "r²SCAN+U (U = 1 eV on V)", "starting_structure": "a guess, made by putting other elements into another crystal's structure, and relaxing or resizing it with learned potentials"}, "ground_state": {"method": "r²SCAN+U", "program": "dft", "energy_above_hull_meV_per_atom": 0, "magnetic_order": "antiferromagnetic"}, "notes_on_the_results": {"notes": ["With an atom moved, the magnetic atoms' orbitals changed their filling, so the response couldn't be followed."]}, "run_times": {"this_calculation": ["r²SCAN+U single point with Berry-phase polarisation, 22 runs (28 atoms, 150 k-points, spin-polarised): 37 s to 6.3 min each on 16 vCPUs (AMD EPYC), summing to 74 min."]}}